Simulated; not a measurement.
{"formula": "Ca3(SeO4)(TeO3)2", "space_group": "P2_1", "property": "electronic permittivity and Born charges", "method": {"name": "HSE06 perturbation theory, with the ions held, on the structure from r²SCAN", "program": "dft", "known_error": "In our tests of HSE06 on 19 crystals without moments, the electronic permittivity was typically 2% from the measured one, and at worst 35% too low."}, "notes": ["The indices and the reflectance, at normal incidence, hold well below the gap and above the vibrations, and the polarisability is by Clausius and Mossotti's relation. A single permittivity is a mean over directions, and the single index and the reflectance follow from the mean electronic permittivity. The principal indices are listed lowest first, and the birefringence is their spread.", "Tensors have x along a and y in the plane of a and b, and a Born tensor is that of the atom at its site's listed position, with a row for each direction of the field. An element's sites are numbered in the structure's order.", "The structure's stability wasn't tested in HSE06.", "The values leave out spin–orbit coupling.", "The remaining notes are on the crystal's structure and ground state.", "The gap in r²SCAN is typically 20 to 30% too narrow, by our tests."], "values": {"electronic_permittivity": 3.05, "refractive_index": 1.75, "principal_refractive_indices": [1.696, 1.769, 1.774], "birefringence": 0.078, "reflectance_below_the_gap": 0.074, "electronic_polarisability_Å3_per_formula_unit": 24.2, "electronic_permittivity_tensor": [[2.9, 0, -0.08], [0, 3.13, 0], [-0.08, 0, 3.12]], "born_charges_e": [{"site": "Ca1", "mean": 2.41, "tensor": [[2.64, 0.04, -0.07], [-0.11, 2.25, 0.17], [-0.11, -0.13, 2.35]]}, {"site": "Ca2", "mean": 2.53, "tensor": [[2.44, -0.15, 0.01], [0.01, 2.47, -0.24], [0.04, 0.33, 2.68]]}, {"site": "Ca3", "mean": 2.73, "tensor": [[2.3, 0.11, -0.07], [0.02, 3.29, 0], [0.01, -0.24, 2.59]]}, {"site": "Te1", "mean": 3.0, "tensor": [[2.16, 0.13, -0.16], [-0.08, 3.35, -0.05], [-0.12, 0.01, 3.5]]}, {"site": "Te2", "mean": 2.98, "tensor": [[2.55, -0.12, -0.59], [0.07, 3.29, -0.21], [-0.67, -0.29, 3.09]]}, {"site": "Se", "mean": 3.57, "tensor": [[3.56, -0.12, -0.09], [0.1, 3.39, -0.11], [-0.14, 0.28, 3.76]]}, {"site": "O1", "mean": -1.76, "tensor": [[-1.38, -0.22, -0.28], [-0.36, -1.49, -0.25], [-0.83, -0.31, -2.42]]}, {"site": "O2", "mean": -1.72, "tensor": [[-2.25, 0.28, 0.36], [0.31, -1.48, 0.09], [0.85, 0, -1.42]]}, {"site": "O3", "mean": -1.8, "tensor": [[-1.6, 0.21, 0.22], [0.79, -2.18, -0.27], [0.4, -0.22, -1.64]]}, {"site": "O4", "mean": -1.74, "tensor": [[-1.32, -0.06, 0.02], [-0.44, -2.09, -0.55], [-0.13, -0.29, -1.79]]}, {"site": "O5", "mean": -1.64, "tensor": [[-1.96, -0.32, 0.6], [-0.35, -1.48, 0.49], [0.61, 0.35, -1.48]]}, {"site": "O6", "mean": -1.78, "tensor": [[-1.34, -0.06, 0.09], [-0.49, -2.09, 0.67], [0.46, 0.73, -1.9]]}, {"site": "O7", "mean": -1.69, "tensor": [[-1.18, 0.01, -0.23], [-0.08, -1.51, 0.7], [-0.15, 0.57, -2.37]]}, {"site": "O8", "mean": -1.84, "tensor": [[-1.35, -0.28, 0.3], [0.06, -2.17, 0.89], [-0.07, 0.68, -2.0]]}, {"site": "O9", "mean": -1.61, "tensor": [[-1.47, -0.24, -0.26], [-0.32, -1.72, -0.41], [-0.29, -0.52, -1.64]]}, {"site": "O10", "mean": -1.64, "tensor": [[-1.79, 0.58, 0.14], [0.58, -1.82, 0.02], [0.15, -0.11, -1.3]]}]}, "structure": {"cell": {"a": 8.39, "b": 5.62, "c": 11.168, "beta": 108.38}, "sites": [["Ca", "2a", 0.0094, 0, 0.1328], ["Ca", "2a", 0.0405, 0.4331, 0.3934], ["Ca", "2a", 0.3239, 0.4759, 0.1996], ["Te", "2a", 0.2649, 0.9856, 0.952], ["Te", "2a", 0.2945, 0.9595, 0.4346], ["Se", "2a", 0.3498, 0.4757, 0.7196], ["O", "2a", 0.0863, 0.8832, 0.8157], ["O", "2a", 0.123, 0.063, 0.4944], ["O", "2a", 0.1607, 0.2282, 0.0181], ["O", "2a", 0.1787, 0.7299, 0.3176], ["O", "2a", 0.2134, 0.3708, 0.7843], ["O", "2a", 0.2139, 0.753, 0.0541], ["O", "2a", 0.252, 0.5935, 0.5806], ["O", "2a", 0.2411, 0.2015, 0.3126], ["O", "2a", 0.4662, 0.6826, 0.8113], ["O", "2a", 0.4688, 0.2561, 0.6997]], "relaxed_in": "r²SCAN", "starting_structure": "a calculated one from the Open Quantum Materials Database"}, "ground_state": {"method": "r²SCAN", "program": "dft", "energy_above_hull_meV_per_atom": 21, "magnetic_order": "none"}, "run_times": {"this_property": ["HSE06 single point (32 atoms, 9 k-points): 39 s on 16 vCPUs (Intel Xeon).", "HSE06 DFPT permittivity and Born charges with their ground state (32 atoms, 9 k-points, further k-points of its own for the field's response): 77 s on 32 vCPUs (AMD EPYC).", "Together these used 51 vCPU-minutes."]}}